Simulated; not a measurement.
{"formula": "K2CrNpSe4", "space_group": "P2/m", "property": "Bader charges", "method": {"name": "r²SCAN+rVV10, with Bader's analysis of the density", "program": "our DFT code", "known_error": "In our tests on over 100 crystals, our DFT code's and VASP's mean charges of an element differed by 0.01 e in the median, and by about 0.3 e at most, in perchlorates, where our DFT code's match a calculation with all the electrons."}, "notes": ["A Bader charge is not an oxidation state: in a salt it's usually smaller, and in an alloy it also counts how the atoms share the space.", "Our own script averages the atoms' charges, and gives any maximum of the density on a bond between two like atoms of a non-metal or metalloid to those atoms.", "Electrons between the atoms, as in an electride, count as an atom's unless the density has a maximum there.", "The values leave out spin–orbit coupling.", "The remaining notes are on the crystal's structure and ground state.", "A partly filled 5f shell has several states in r²SCAN, and a calculation can end in one that is up to 0.1 eV per atom above the lowest, with another gap and another ranking of the magnetic orders.", "The ground state's moments on neptunium are the spins alone, without the orbital moments that spin–orbit coupling brings. The real moments on neptunium, and their order, may be quite different, or they may vanish.", "r²SCAN puts the filled 5f levels of neptunium too high and the empty ones too low, which can close a gap, and then makes its magnetic order unreliable.", "The ground state's two gaps alone don't show whether spin–orbit coupling has inverted the bands.", "Without a U, r²SCAN+rVV10 can turn an insulating sulfide or selenide with moments into a metal, as r²SCAN did GaV₄S₈ in our tests, though most such metals had no gap in HSE06 either.", "r²SCAN+rVV10 can give a metal moments that are too large, or that the real one lacks, and can choose the wrong order."], "caution": "The crystal's structure or ground state is in some doubt; see the notes after the results.", "structure": {"cell": {"a": 6.998, "b": 4.071, "c": 7.911, "beta": 107.61}, "sites": [["K", "1a", 0, 0, 0], ["K", "1e", 0.5, 0.5, 0], ["Cr", "1f", 0, 0.5, 0.5], ["Np", "1g", 0.5, 0, 0.5], ["Se", "2m", 0.2067, 0, 0.6924], ["Se", "2n", 0.2409, 0.5, 0.2959]], "relaxed_in": "r²SCAN+rVV10", "starting_structure": "a calculated one from the Alexandria database"}, "values": {"mean_charges_e": {"K": 0.79, "Cr": 1.27, "Np": 1.8, "Se": -1.16}, "mean_basin_volumes_Å3": {"K": 21.3, "Cr": 12.2, "Np": 21.3, "Se": 34.7}}, "ground_state": {"method": "r²SCAN+rVV10", "program": "our DFT code", "energy_above_hull_meV_per_atom": 72, "magnetic_order": "ferromagnetic", "kind_of_order_is_decided_in_this_method": false}, "notes_on_the_results": {"notes": ["The remaining notes are on the crystal's structure and ground state.", "The magnetic order is undecided, since the states that were compared may fill their orbitals differently."]}, "run_times": {"this_property": ["Our DFT code, r²SCAN+rVV10 single point with Bader charges (8 atoms, 432 k-points, spin-polarised): 12 min on 16 vCPUs (Intel Xeon)."]}}